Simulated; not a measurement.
{"formula": "Y3AlC3", "space_group": "Pmma", "property": "Seebeck coefficient against doping and temperature", "of": {"carriers": "holes"}, "method": {"name": "Boltzmann equation at a constant relaxation time, on HSE06's bands with spin–orbit coupling, as our own script fitted them to its levels and r²SCAN's", "program": "The DFT code and BoltzTraP2 26.3.1", "known_error": "In our tests on five undoped semimetals at 300 K, it had the wrong sign in two, and missed the measured coefficients by 8 to 79 μV/K, while it gave another, Fe₂VAl, a false gap of about 1 eV. In later tests with the DFT code on ScAs and WSi₂, whose bands overlap by over 1 eV, it had the right signs, and missed their small coefficients by up to 7 μV/K. Our only test on a doped crystal whose bands overlap by over 0.1 eV in r²SCAN was Cu₃SbSe₄, which is really a semiconductor, and there it missed measured coefficients by up to 370 μV/K. Our checks add no k-points between the lines that a note describes, so a value can occasionally be off by several times what they show, above all where many bands cross near an edge, as in a supercell."}, "notes": ["Each mass is that of one parabolic band with as many holes and the same conductivity or Seebeck coefficient. Those are of the holes alone, and count the undoped crystal's own among them. The Seebeck mass is null where no such band was found.", "The values without an axis are for grains of all orientations side by side.", "While one sign of carrier conducts, the coefficient depends on how the relaxation time changes with energy, and not on its length. The second set of values has scattering in proportion to the density of states, which in doped crystals missed measurements by more, nearly always falling short, and sometimes had the wrong sign. Among undoped semimetals it had the measured sign in CoSi, NbP, NbAs, TaAs and ScAs, but on r²SCAN's bands not in Fe₂VAl.", "Doping only moves the Fermi level in the static crystal's bands, which is crude at 10²¹ per cm³. Phonon drag and polarons are left out, and whether the crystal can be so doped or so heated isn't calculated."], "caution": "Some of these results are doubtful; see the notes after them.", "values": {"net_doping_per_cm3": [1e+18, 1e+19, 1e+20, 1e+21], "seebeck_coefficient_microvolt_per_K": {"300 K": [0, 0, 0, -2], "600 K": [-1, -1, -1, -5], "900 K": [-3, -3, -3, -8]}, "seebeck_coefficient_with_scattering_by_density_of_states_microvolt_per_K": {"300 K": [3, 3, 3, -3], "600 K": [-3, -3, -3, -10], "900 K": [-6, -6, -7, -13]}, "seebeck_coefficient_by_axis_microvolt_per_K": {"a": {"300 K": [4, 4, 4, 1], "600 K": [1, 1, 1, -3], "900 K": [-5, -5, -5, -11]}, "b": {"300 K": [-6, -6, -6, -4], "600 K": [-7, -7, -7, -6], "900 K": [-5, -5, -5, -6]}, "c": {"300 K": [6, 6, 5, -1], "600 K": [8, 8, 7, -4], "900 K": [7, 7, 6, -6]}}, "conductivity_over_relaxation_time_1e18_per_ohm_m_s": {"300 K": [250, 250, 250, 250], "600 K": [250, 250, 250, 250], "900 K": [250, 250, 250, 240]}, "conductivity_over_relaxation_time_by_axis_1e18_per_ohm_m_s": {"a": {"300 K": [300, 300, 300, 310], "600 K": [300, 300, 300, 300], "900 K": [290, 290, 290, 290]}, "b": {"300 K": [330, 330, 320, 310], "600 K": [320, 320, 320, 310], "900 K": [320, 320, 320, 310]}, "c": {"300 K": [130, 130, 140, 140], "600 K": [130, 130, 130, 130], "900 K": [120, 120, 120, 120]}}, "undoped_seebeck_coefficient_microvolt_per_K": {"300 K": 0, "600 K": -1, "900 K": -3}, "undoped_seebeck_coefficient_with_scattering_by_density_of_states_microvolt_per_K": {"300 K": 3, "600 K": -3, "900 K": -6}, "undoped_seebeck_coefficient_by_axis_microvolt_per_K": {"a": {"300 K": 4, "600 K": 1, "900 K": -5}, "b": {"300 K": -6, "600 K": -7, "900 K": -5}, "c": {"300 K": 6, "600 K": 8, "900 K": 7}}, "undoped_conductivity_over_relaxation_time_1e18_per_ohm_m_s": {"300 K": 250, "600 K": 250, "900 K": 250}, "undoped_conductivity_over_relaxation_time_by_axis_1e18_per_ohm_m_s": {"a": {"300 K": 300, "600 K": 300, "900 K": 290}, "b": {"300 K": 330, "600 K": 320, "900 K": 320}, "c": {"300 K": 130, "600 K": 130, "900 K": 120}}, "undoped_carriers_of_each_sign_per_cm3": {"300 K": 3.2e+21, "600 K": 3.2e+21, "900 K": 3.3e+21}, "fermi_level_below_the_valence_band_top_eV": {"300 K": [0.88, 0.88, 0.88, 0.95], "600 K": [0.88, 0.88, 0.88, 0.95], "900 K": [0.88, 0.88, 0.88, 0.95]}, "conductivity_mass_in_electron_masses": {"300 K": [0.77, 0.77, 0.78, 0.86], "600 K": [0.78, 0.78, 0.79, 0.89], "900 K": [0.82, 0.82, 0.83, 0.93]}, "seebeck_mass_in_electron_masses": {"300 K": [0.49, 0.49, 0.48, null], "600 K": [0.44, 0.44, 0.43, 0.24], "900 K": [0.42, 0.41, 0.4, 0.22]}, "highest_power_factor_over_relaxation_time_1e10_W_per_m_K2_s": {"300 K": null}, "doping_at_that_power_factor_per_cm3": {"300 K": null}, "seebeck_coefficient_at_that_power_factor_microvolt_per_K": {"300 K": null}, "overlap_of_these_bands_eV": 1.81}, "structure": {"cell": {"a": 7.03, "b": 3.566, "c": 9.96}, "sites": [["Y", "2e", 0.25, 0, 0.0426], ["Y", "4j", 0.0089, 0.5, 0.3013], ["Al", "2e", 0.25, 0, 0.4934], ["C", "2e", 0.25, 0, 0.2915], ["C", "4j", 0.0087, 0.5, 0.9343]], "relaxed_in": "r²SCAN+rVV10", "starting_structure": "a calculated one from the Materials Project"}, "ground_state": {"method": "r²SCAN+rVV10", "program": "dft", "energy_above_hull_meV_per_atom": 0, "magnetic_order": "none"}, "notes_on_the_results": {"notes": ["The bands are r²SCAN's, corrected by a fit to HSE06's own levels at 55 k-points. Near the edges the fit misses a point that is left out of it by about 14 meV, on average.", "The bands have an overlap of 1.81 eV. A narrow gap or an overlap can change much with the method, and these results with it. HSE06 was made self-consistent on a thin k-mesh, which can widen a narrow gap by about 0.05 eV.", "Within 0.3 eV of their top, the valence bands have maxima at Γ (one valley).", "The sums count the calculated bands' states within 1.2 eV of the band edges, with BoltzTraP2's limit on the Fermi function's argument (fd._FD_XMAX) set to 60. For the second set, our script finds the mean squared velocity at each energy in bins of 0.005 meV, on up to eight randomly shifted k-meshes.", "BoltzTraP2 interpolated the bands from 1,353 k-points that symmetry leaves distinct, and misses further points in and around the overlap by about 7 meV. The crystal's lattice planes lie up to 10.0 Å apart, so each k-point near a band edge was put on a line of 12 across the zone, at right angles to those planes. As a check, the sums were repeated with lines of half as many, and with a Fourier series that is smoother from one line to the next, and on a coarser mesh of the interpolated bands, each time with other random shifts. That changes the given tables of Seebeck coefficients and conductivities by 1% or less, with a coefficient's size taken as at least 86 μV/K and at most 500. Any that it changes by over 5%, or doesn't give, is null, as is an axis's coefficient wherever its conductivity is. So is any mass or power factor that rests on one, or itself changes by over 10%, or whose best doping isn't settled.", "If the real crystal has a gap, even HSE06 may leave it too narrow or closed, since the structure was relaxed without one, which can move the bonds that set it.", "The undoped crystal's own electrons and holes change the coefficient by 10 μV/K or more up to 10²¹ per cm³ at 300 K, up to 10²¹ at 600 K and up to 10²¹ at 900 K, and the second set's often at heavier doping and lower temperature too. Those values, of which some even have their sign reversed, hang on the overlap, and on giving electrons and holes the same relaxation time.", "The undoped values hang on the overlap, and the coefficient above all on the assumption that electrons and holes have the same relaxation time.", "The highest power factor is sought among the dopings of 10¹⁷ to 10²¹ per cm³ that give the coefficient the carriers' own sign, and leave the Fermi level within 0.5 eV of the overlap. At 600 and 900 K there is no such doping."]}, "run_times": {"this_property": ["r²SCAN single point (14 atoms, 40 k-points): 5 s on 4 vCPUs (AMD EPYC 9R45).", "r²SCAN single point (14 atoms, 352 k-points): 11 s on 16 vCPUs (AMD EPYC).", "r²SCAN single point with band energies (14 atoms, 192 k-points, bands at 186 k-points): 11 s on 16 vCPUs (AMD EPYC).", "r²SCAN+SOC single point with band energies, 10 runs (14 atoms, 192 k-points): from 14 s (bands at 40 k-points) to 47 s (bands at 125 k-points) on 16 vCPUs (AMD EPYC), summing to 5.5 min.", "Gaussian-process model of a hybrid's correction to the bands, 4 runs: 1 s each on 4 vCPUs (Intel Xeon), summing to 4 s.", "HSE06+SOC single point with band energies, 3 runs (14 atoms, 20 k-points, light settings): from 79 s to 96 s (both of those: bands at 14 k-points) on 16 vCPUs (AMD EPYC), summing to 4.5 min.", "r²SCAN+SOC single point with band energies, 5 runs (14 atoms, 192 k-points): from 41 s (bands at 123 k-points) to 4.8 min (bands at 122 k-points) on 16 vCPUs (Intel Xeon), summing to 12 min.", "BoltzTraP2, band interpolation and Boltzmann transport, 4 runs (14 atoms, 14 bands): from 39 s to 1.8 min (both of those: 1,353 irreducible k-points) on 4 vCPUs, summing to 4.6 min.", "BoltzTraP2, band interpolation and search for valleys (14 atoms, 14 bands, 746 irreducible k-points): 21 s on 4 vCPUs (Intel Xeon).", "Together these used 6.4 vCPU-hours."]}}